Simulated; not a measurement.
{"formula": "BaTi4O6", "space_group": "Pmm2", "property": "band gap", "method": {"name": "HSE06, without phonons or spin–orbit coupling", "program": "dft", "known_error": "In our tests on seven magnetic oxides of Ti or V, HSE06's gap was 0.9 to 2.2 eV wider than the measured one."}, "notes": ["Those differ slightly, which adds to the error of any difference between the runs, and can by itself fail a check.", "Whether the gap is direct is judged in the zone of the magnetic cell, which is twice as large as the crystal's primitive cell and folds its bands.", "HSE06 can hold up moments and open a false gap in a compound that is really a metal, as many with one d electron or a mixed valence are.", "The remaining notes are on the crystal's structure and ground state.", "r²SCAN+U can choose the wrong magnetic order, or give one to a crystal that really has none.", "A U can give moments to a compound with one d electron that really has none, as it does the metal SrVO₃, and VO₂, whose ions really pair.", "With a U, an order of the d orbitals can distort a crystal far more than it really does."], "caution": "The crystal's structure or ground state is in some doubt; see the notes after the results.", "values": {"band_gap_eV": 0.3, "gap_type": "indirect", "least_direct_gap_eV": 0.63, "sizes_of_the_largest_moments_within_atomic_spheres_μB": {"Ti": 0.64}}, "structure": {"cell": {"a": 4.059, "b": 8.228, "c": 4.019}, "sites": [["Ba", "1a", 0, 0, 0], ["Ti", "1b", 0, 0.5, 0.4968], ["Ti", "1d", 0.5, 0.5, 0.9975], ["Ti", "2h", 0.5, 0.2378, 0.498], ["O", "1b", 0, 0.5, 0.9982], ["O", "1c", 0.5, 0, 0.5068], ["O", "2g", 0, 0.2497, 0.5025], ["O", "2h", 0.5, 0.2496, 0.0051]], "relaxed_in": "r²SCAN+U (U = 1.4 eV on Ti)", "starting_structure": "a calculated one from the Alexandria database"}, "ground_state": {"method": "r²SCAN+U", "program": "dft", "energy_above_hull_meV_per_atom": 62, "band_gap_eV": 0.15, "magnetic_order": "antiferromagnetic"}, "notes_on_the_results": {"notes": ["The remaining notes are on the crystal's structure and ground state.", "The crystal's structure is within 0.1 Å of space group P4/mmm.", "The crystal's relaxation began in space group P4/mmm with 11 atoms in the primitive cell, and didn't keep that symmetry.", "The lowest calculated mixture of competing phases rests on the fitted energy of Ti, with which that metal's compounds are usually off by 0.1 eV for each of its atoms, and seldom by over 0.3. Alloys and other metal-rich compounds of Ti are left out in r²SCAN+U, and one of them might lower the mixture.", "Against the structure on which the magnetic orders were first compared, the lowest one's relaxation strains the crystal by up to 1.2%."]}, "run_times": {"this_property": ["HSE06 single point with band energies, 2 runs (22 atoms, 32 k-points, spin-polarised): 1.8 min (bands at 5 k-points) and 2.1 min (bands at 4 k-points) on 16 vCPUs (AMD EPYC).", "PBEsol+U single point, 2 runs (22 atoms, 12 k-points, spin-polarised): 13 to 14 s each on 4 vCPUs (AMD EPYC).", "PBEsol+U search for the lowest filling of the orbitals (22 atoms, 12 k-points, spin-polarised, light settings): 53 s on 4 vCPUs (AMD EPYC).", "HSE06 single point with band energies (22 atoms, 32 k-points, bands at 5 k-points, spin-polarised): 6.9 min on 16 vCPUs (AMD EPYC).", "Together these used 3.0 vCPU-hours."]}}